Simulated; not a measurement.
{"formula": "TlCdCoCl5", "space_group": "C2/c", "property": "band gap", "method": {"name": "HSE06, without phonons or spin–orbit coupling, but for the values that name the coupling", "program": "dft", "known_error": "In our tests on 44 magnetic insulators of 3d metals, HSE06 missed the measured gap, mostly an edge of absorption, by 0.7 eV on average, and was usually too wide."}, "notes": ["Whether the gap is direct is judged in the zone of the magnetic cell, which is twice as large as the crystal's primitive cell and folds its bands.", "Excitations within a partly filled d shell can absorb light far below this gap.", "That is with the moments along c, and is only an estimate, since a magnet's band edges may be other states in the two methods.", "The remaining notes are on the crystal's structure and ground state.", "r²SCAN+U+rVV10 can choose the wrong magnetic order, or give one to a crystal that really has none."], "caution": "The crystal's structure or ground state is in some doubt; see the notes after the results.", "values": {"band_gap_eV": 4.05, "gap_type": "indirect", "least_direct_gap_eV": 4.13, "band_gap_with_spin_orbit_eV": 4.03, "sizes_of_the_largest_moments_within_atomic_spheres_μB": {"Co": 2.6}}, "structure": {"cell": {"a": 8.636, "b": 11.688, "c": 9.162, "beta": 112.02}, "sites": [["Tl", "4e", 0, 0.3509, 0.25], ["Cd", "4a", 0, 0, 0], ["Co", "4e", 0, 0.6844, 0.25], ["Cl", "4e", 0, 0.0853, 0.25], ["Cl", "8f", 0.119, 0.2067, 0.6146], ["Cl", "8f", 0.1844, 0.4241, 0.9472]], "relaxed_in": "r²SCAN+U+rVV10 (U = 2.3 eV on Co)", "starting_structure": "a calculated one from the Alexandria database"}, "ground_state": {"method": "r²SCAN+U+rVV10", "program": "dft", "energy_above_hull_meV_per_atom": 52, "band_gap_eV": 3.19, "band_gap_with_spin_orbit_eV": 3.17, "magnetic_order": "antiferromagnetic", "kind_of_order_is_decided_in_this_method": false}, "notes_on_the_results": {"notes": ["The gap with spin–orbit coupling is HSE06's, less the 0.02 eV that the coupling takes from the gap in r²SCAN+U+rVV10 on this structure.", "The remaining notes are on the crystal's structure and ground state.", "The magnetic order is undecided, since the lowest states are too close to rank with confidence.", "The gap depends on the order: in r²SCAN+U+rVV10 and on the same k-points, another state, with a net moment of 3.0 μB per formula unit, has a gap that is 0.16 eV narrower."]}, "run_times": {"this_property": ["HSE06 single point with band energies (32 atoms, 8 k-points, bands at 5 k-points, spin-polarised): 76 s on 32 vCPUs (Intel Xeon)."]}}